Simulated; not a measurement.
{"formula": "Y3Al5O12", "space_group": "Ia-3d", "property": "relaxed structure and ground state", "method": {"name": "rVV10", "program": "VASP 6.6.1", "in_general": "The crystal is relaxed with density functional theory in VASP, a plane-wave PAW code, using rVV10, a nonlocal van der Waals functional, with spin. DFT starts from a learned potential's guess (PET-MAD or PET-OMat) where that lies near the starting structure, and from the starting structure too where the guess goes far. A few collinear magnetic orders are tried wherever a moment survives, and the relaxation keeps the starting symmetry unless such an order lowers it. All this is at 0 K, for perfectly ordered crystals, without zero-point energy, spin–orbit coupling or a Hubbard U. VASP gives the energies, forces and stresses, and our own optimiser moves the atoms and the cell, with the stress corrected for the finite cutoff."}, "values": {"volume_Å3_per_atom": 11.18, "density_g_per_cm3": 4.41, "formation_energy_eV_per_atom": -3.49, "band_gap_eV": 4.46, "least_direct_gap_eV": 4.46, "magnetic_order": "none"}, "structure": {"cell": {"a": 12.141}, "sites": [["Y", "24c", 0.125, 0, 0.25], ["Al", "16a", 0, 0, 0], ["Al", "24d", 0.375, 0, 0.25], ["O", "96h", 0.0305, 0.0506, 0.649]], "relaxed_in": "rVV10", "starting_structure": "a measured one from the Crystallography Open Database", "before_relaxation": {"space_group": "Ia-3d", "cell": {"a": 12}, "sites": [["Y", "24c", 0.125, 0, 0.25], ["Al", "16a", 0, 0, 0], ["Al", "24d", 0.375, 0, 0.25], ["O", "96h", 0.0303, 0.0506, 0.6488]]}}, "measured": ["Measured at an unlisted temperature: a = 12.000 Å (Dobrzycki et al., Inorganic Chemistry, 2004; COD 4312143). The relaxed volume is 3.6% larger. In the measured cell, the relaxed fractional coordinates put every atom within 0.01 Å of its measured place."], "notes_on_the_results": {"notes": ["Relaxed Y₃Al₅O₁₂: space group Ia-3d, 80 atoms in the primitive cell, 11.18 Å³ per atom, 4.41 g/cm³", "Neighbours: Y has 8 O (4 at 2.33 and 4 at 2.47 Å). Al1 has 6 O at 1.95 Å [AlO₆ octahedron, angles 87 to 93°]. Al2 has 4 O at 1.79 Å [AlO₄ tetrahedron, angles 100 to 114°]. O has 2 Al at 1.79 and 1.95 Å (131° apart) and 2 Y at 2.33 and 2.47 Å. The shortest Y–Al distance is 3.04 Å, Al–Al 3.39 Å and Y–Y 3.72 Å.", "Formation energy: −3.490 eV per atom, from hcp Y (space group P6_3/mmc), fcc Al (space group Fm-3m) and O₂ molecules.", "Magnetism: no moments survive from a start with parallel spins.", "Band gap (rVV10): 4.46 eV, direct, at Γ."]}, "run_times": {"this_calculation": ["The learned potential PET-MAD, first guess at the structure, which DFT may not use (80 atoms): 15 s on 4 vCPUs (AMD EPYC).", "VASP, rVV10 single point, 2 runs (80 atoms): 6.2 min (3×3×3 k-mesh) and 9.0 min (2×2×2 k-mesh, spin-polarised, light settings) on 32 vCPUs (AMD EPYC).", "The learned potential PET-OMat, finite-difference Hessian to precondition DFT's relaxation (80 atoms): 18 s on 4 vCPUs (AMD EPYC).", "VASP, rVV10 relaxation (80 atoms, 2×2×2 k-mesh, 3 steps): 16 min on 32 vCPUs (Intel Xeon).", "VASP, rVV10 single point with band energies (80 atoms, 3×3×3 k-mesh, bands at 10 k-points): 14 min on 32 vCPUs (AMD EPYC).", "Together these used 24 vCPU-hours."]}}